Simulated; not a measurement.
{"series": "Fluorite oxides with 1 Ba on cation sites and 1 anion vacancy, in a cell of 32 formula units, as a (001) film at -3% strain", "what_changes": "the host", "about": "These values are gathered from the members' own records, and the series may have further members that aren't given here. A pair of members is compared in the methods that have both. The methods disagree on it if two put it in opposite orders, each by more than any stated margin, and it's otherwise too close to tell if one is within that margin. Signs are counted likewise. A percentage is null where the mean size is within the margin. Agreement between methods doesn't show that they're right.", "quantities": [{"quantity": "the monoclinic (P2₁/c) phase's energy over that of the polar phase in the film's named orientation, in meV per formula unit", "methods_and_checks": ["DFT, from structures that the learned potential PET-MAD proposed. Each semilocal functional has its own relaxations, and any other method is a single point on those of r²SCAN+rVV10. A film is a bulk cell, strained from its own composition's stress-free polar phase. This phase takes its lowest orientation on that plane in r²SCAN+rVV10, while the polar one that it's set against isn't turned. The other methods mostly keep that orientation, which needn't be their lowest. The nearest checks against measurements follow, for r²SCAN+rVV10. The tetragonal phase's energy over the monoclinic's at 0 K, against the heats of that change in hot HfO2 and ZrO2: 28% too high on 2 values (mark 30%); the change is 98% off. This missed our marks. Whether the dopants with which one lab found a high remanent polarisation (Y, La, Sr, Ba, Nd, Sm and Er) favour polar over monoclinic HfO2, at 6.25%, more than those with a low one (Al, Ga, In, Mg, Co and Ni): 42 of 42 pairs go the right way. This met our marks. The order within either group wasn't tested. Which way HfO2's phases move with more Y, Sr, Ba, Mg or Ce, against experiment: 5 of 6 go the right way. This met our marks. The wrong one is Mg's."], "members": [{"member": "Hf0.5Zr0.5O2", "r²SCAN+rVV10": -16.2, "r²SCAN": -30.8, "PBEsol": -29.7, "LDA": -17.0, "HSE06": -36.7}, {"member": "HfO2", "r²SCAN+rVV10": -22.0, "r²SCAN": -37.3, "PBEsol": -35.4, "LDA": -24.0, "HSE06": -41.3}, {"member": "ZrO2", "r²SCAN+rVV10": -13.0, "r²SCAN": -26.9, "PBEsol": -26.5, "LDA": -12.8, "HSE06": -33.6}], "agreement": {"margin": 2.0, "all methods": {"on_each_member's_sign": {"agree": 3, "disagree": 0}, "on_each_pair's_order": {"agree": 3, "disagree": 0}}, "r²SCAN against r²SCAN+rVV10": {"on_each_member's_sign": {"agree": 3, "disagree": 0}, "on_each_pair's_order": {"agree": 3, "disagree": 0}, "mean_difference": -14.6, "mean_absolute_difference_as_percent_of_the_mean_size": 85.5, "mean_absolute_difference_in_changes_between_members_as_percent_of_their_mean_size": 15.6}, "PBEsol against r²SCAN+rVV10": {"on_each_member's_sign": {"agree": 3, "disagree": 0}, "on_each_pair's_order": {"agree": 3, "disagree": 0}, "mean_difference": -13.5, "mean_absolute_difference_as_percent_of_the_mean_size": 78.9, "mean_absolute_difference_in_changes_between_members_as_percent_of_their_mean_size": 1.1}, "LDA against r²SCAN+rVV10": {"on_each_member's_sign": {"agree": 3, "disagree": 0}, "on_each_pair's_order": {"agree": 3, "disagree": 0}, "mean_difference": -0.867, "mean_absolute_difference_as_percent_of_the_mean_size": 5.9, "mean_absolute_difference_in_changes_between_members_as_percent_of_their_mean_size": 24.4}, "HSE06 against r²SCAN+rVV10": {"on_each_member's_sign": {"agree": 3, "disagree": 0}, "on_each_pair's_order": {"agree": 3, "disagree": 0}, "mean_difference": -20.1, "mean_absolute_difference_as_percent_of_the_mean_size": 118.0, "mean_absolute_difference_in_changes_between_members_as_percent_of_their_mean_size": 14.4}}}, {"quantity": "the tetragonal (P4₂/nmc) phase's energy over that of the polar phase in the film's named orientation, in meV per formula unit", "methods_and_checks": ["DFT, from structures that the learned potential PET-MAD proposed. Each semilocal functional has its own relaxations, and any other method is a single point on those of r²SCAN+rVV10. A film is a bulk cell, strained from its own composition's stress-free polar phase. This phase takes its lowest orientation on that plane in r²SCAN+rVV10, while the polar one that it's set against isn't turned. The other methods mostly keep that orientation, which needn't be their lowest. The nearest checks against measurements follow, for r²SCAN+rVV10. The tetragonal phase's energy over the monoclinic's at 0 K, against the heats of that change in hot HfO2 and ZrO2: 28% too high on 2 values (mark 30%); the change is 98% off. This missed our marks. Whether the dopants with which one lab found a high remanent polarisation (Y, La, Sr, Ba, Nd, Sm and Er) favour polar over monoclinic HfO2, at 6.25%, more than those with a low one (Al, Ga, In, Mg, Co and Ni): 42 of 42 pairs go the right way. This met our marks. The order within either group wasn't tested. Which way HfO2's phases move with more Y, Sr, Ba, Mg or Ce, against experiment: 5 of 6 go the right way. This met our marks. The wrong one is Mg's."], "members": [{"member": "Hf0.5Zr0.5O2", "note": "Its own record lists a doubt. The cell that is listed as tetragonal is so only on average. It has distorted with the cell's own period, and only 44% of the Hf and Zr that could have eight bonds keep them. An undistorted tetragonal phase would lie higher.", "r²SCAN+rVV10": 20.5, "r²SCAN": 18.5, "PBEsol": 13.4, "LDA": 9.1, "HSE06": 9.4}, {"member": "HfO2", "note": "No value, as the tetragonal phase distorted past our own limits for counting it as that phase."}, {"member": "ZrO2", "r²SCAN+rVV10": 6.3, "r²SCAN": 7.8, "PBEsol": 3.2, "LDA": -11.0, "HSE06": 5.1}], "agreement": {"margin": 2.0, "all methods": {"on_each_member's_sign": {"agree": 1, "disagree": 1}, "on_each_pair's_order": {"agree": 1, "disagree": 0}}, "r²SCAN against r²SCAN+rVV10": {"on_each_member's_sign": {"agree": 2, "disagree": 0}, "on_each_pair's_order": {"agree": 1, "disagree": 0}, "mean_difference": -0.25, "mean_absolute_difference_as_percent_of_the_mean_size": 13.1, "mean_absolute_difference_in_changes_between_members_as_percent_of_their_mean_size": 24.6}, "PBEsol against r²SCAN+rVV10": {"on_each_member's_sign": {"agree": 2, "disagree": 0}, "on_each_pair's_order": {"agree": 1, "disagree": 0}, "mean_difference": -5.1, "mean_absolute_difference_as_percent_of_the_mean_size": 38.1, "mean_absolute_difference_in_changes_between_members_as_percent_of_their_mean_size": 28.2}, "LDA against r²SCAN+rVV10": {"on_each_member's_sign": {"agree": 1, "disagree": 1}, "on_each_pair's_order": {"agree": 1, "disagree": 0}, "mean_difference": -14.4, "mean_absolute_difference_as_percent_of_the_mean_size": 107.1, "mean_absolute_difference_in_changes_between_members_as_percent_of_their_mean_size": 41.5}, "HSE06 against r²SCAN+rVV10": {"on_each_member's_sign": {"agree": 2, "disagree": 0}, "on_each_pair's_order": {"agree": 1, "disagree": 0}, "mean_difference": -6.15, "mean_absolute_difference_as_percent_of_the_mean_size": 45.9, "mean_absolute_difference_in_changes_between_members_as_percent_of_their_mean_size": 69.7}}}, {"quantity": "the best-oriented polar phase's energy over that of the polar phase in the film's named orientation, in meV per formula unit", "methods_and_checks": ["DFT, from structures that the learned potential PET-MAD proposed. Each semilocal functional has its own relaxations, and any other method is a single point on those of r²SCAN+rVV10. A film is a bulk cell, strained from its own composition's stress-free polar phase. This phase takes its lowest orientation on that plane in r²SCAN+rVV10, while the polar one that it's set against isn't turned. The other methods mostly keep that orientation, which needn't be their lowest. The nearest checks against measurements follow, for r²SCAN+rVV10. The tetragonal phase's energy over the monoclinic's at 0 K, against the heats of that change in hot HfO2 and ZrO2: 28% too high on 2 values (mark 30%); the change is 98% off. This missed our marks. Whether the dopants with which one lab found a high remanent polarisation (Y, La, Sr, Ba, Nd, Sm and Er) favour polar over monoclinic HfO2, at 6.25%, more than those with a low one (Al, Ga, In, Mg, Co and Ni): 42 of 42 pairs go the right way. This met our marks. The order within either group wasn't tested. Which way HfO2's phases move with more Y, Sr, Ba, Mg or Ce, against experiment: 5 of 6 go the right way. This met our marks. The wrong one is Mg's."], "members": [{"member": "Hf0.5Zr0.5O2", "r²SCAN+rVV10": -61.2, "r²SCAN": -58.9, "PBEsol": -58.4, "LDA": -61.5, "HSE06": -63.2}, {"member": "HfO2", "r²SCAN+rVV10": -62.9, "r²SCAN": -60.6, "PBEsol": -59.7, "LDA": -62.7, "HSE06": -72.0}, {"member": "ZrO2", "r²SCAN+rVV10": -59.9, "r²SCAN": -57.2, "PBEsol": -57.3, "LDA": -60.6, "HSE06": -55.5}], "agreement": {"margin": 2.0, "all methods": {"on_each_member's_sign": {"agree": 3, "disagree": 0}, "on_each_pair's_order": {"agree": 1, "disagree": 0, "too_close_to_tell": 2}}, "r²SCAN against r²SCAN+rVV10": {"on_each_member's_sign": {"agree": 3, "disagree": 0}, "on_each_pair's_order": {"agree": 1, "disagree": 0, "too_close_to_tell": 2}, "mean_difference": 2.43, "mean_absolute_difference_as_percent_of_the_mean_size": 4.0, "mean_absolute_difference_in_changes_between_members_as_percent_of_their_mean_size": null}, "PBEsol against r²SCAN+rVV10": {"on_each_member's_sign": {"agree": 3, "disagree": 0}, "on_each_pair's_order": {"agree": 1, "disagree": 0, "too_close_to_tell": 2}, "mean_difference": 2.87, "mean_absolute_difference_as_percent_of_the_mean_size": 4.7, "mean_absolute_difference_in_changes_between_members_as_percent_of_their_mean_size": null}, "LDA against r²SCAN+rVV10": {"on_each_member's_sign": {"agree": 3, "disagree": 0}, "on_each_pair's_order": {"agree": 1, "disagree": 0, "too_close_to_tell": 2}, "mean_difference": -0.267, "mean_absolute_difference_as_percent_of_the_mean_size": 0.7, "mean_absolute_difference_in_changes_between_members_as_percent_of_their_mean_size": null}, "HSE06 against r²SCAN+rVV10": {"on_each_member's_sign": {"agree": 3, "disagree": 0}, "on_each_pair's_order": {"agree": 1, "disagree": 0, "too_close_to_tell": 2}, "mean_difference": -2.23, "mean_absolute_difference_as_percent_of_the_mean_size": 8.4, "mean_absolute_difference_in_changes_between_members_as_percent_of_their_mean_size": null}}}, {"quantity": "the polar phase's gap, in eV", "methods_and_checks": ["DFT, from structures that the learned potential PET-MAD proposed. Each semilocal functional has its own relaxations, and any other method is a single point on those of r²SCAN+rVV10. A film is a bulk cell, strained from its own composition's stress-free polar phase. The gap counts a defect's level. The nearest checks against measurements follow. The HSE06 gap, against a film of Hf0.5Zr0.5O2: 6% too high on 1 value (mark 10%). This met our marks."], "members": [{"member": "Hf0.5Zr0.5O2", "r²SCAN+rVV10": 4.36, "r²SCAN": 4.38, "PBEsol": 3.83, "LDA": 3.81, "HSE06": 5.47}, {"member": "HfO2", "r²SCAN+rVV10": 4.59, "r²SCAN": 4.61, "PBEsol": 4.01, "LDA": 3.99, "HSE06": 5.69}, {"member": "ZrO2", "r²SCAN+rVV10": 4.2, "r²SCAN": 4.22, "PBEsol": 3.67, "LDA": 3.67, "HSE06": 5.3}], "agreement": {"margin": 0.03, "all methods": {"on_each_member's_sign": {"agree": 3, "disagree": 0}, "on_each_pair's_order": {"agree": 3, "disagree": 0}}, "r²SCAN against r²SCAN+rVV10": {"on_each_member's_sign": {"agree": 3, "disagree": 0}, "on_each_pair's_order": {"agree": 3, "disagree": 0}, "mean_difference": 0.02, "mean_absolute_difference_as_percent_of_the_mean_size": 0.5, "mean_absolute_difference_in_changes_between_members_as_percent_of_their_mean_size": 0.0}, "PBEsol against r²SCAN+rVV10": {"on_each_member's_sign": {"agree": 3, "disagree": 0}, "on_each_pair's_order": {"agree": 3, "disagree": 0}, "mean_difference": -0.547, "mean_absolute_difference_as_percent_of_the_mean_size": 12.5, "mean_absolute_difference_in_changes_between_members_as_percent_of_their_mean_size": 12.8}, "LDA against r²SCAN+rVV10": {"on_each_member's_sign": {"agree": 3, "disagree": 0}, "on_each_pair's_order": {"agree": 3, "disagree": 0}, "mean_difference": -0.56, "mean_absolute_difference_as_percent_of_the_mean_size": 12.8, "mean_absolute_difference_in_changes_between_members_as_percent_of_their_mean_size": 17.9}, "HSE06 against r²SCAN+rVV10": {"on_each_member's_sign": {"agree": 3, "disagree": 0}, "on_each_pair's_order": {"agree": 3, "disagree": 0}, "mean_difference": 1.1, "mean_absolute_difference_as_percent_of_the_mean_size": 25.2, "mean_absolute_difference_in_changes_between_members_as_percent_of_their_mean_size": 2.6}}}, {"quantity": "the barrier to uniform reversal across the cation planes, in meV per formula unit", "methods_and_checks": ["DFT, from structures that the learned potential PET-MAD proposed. Each semilocal functional has its own relaxations, and any other method is a single point on those of r²SCAN+rVV10. A film is a bulk cell, strained from its own composition's stress-free polar phase. A barrier is its top over the starting state, so it leaves out the larger climb from any lower structure on the way. Barriers have no measured values. The nearest checks against measurements follow, for r²SCAN+rVV10. The steepest slope of a uniform reversal's energy against its polarisation, on the route where it's least, against the coercive fields along c of (111) HfO2 films with Ce, Y or Zr: 7.7 times as large on 5 values (mark 50%). This missed our marks. Films switch by nuclei and moving walls."], "members": [{"member": "Hf0.5Zr0.5O2", "r²SCAN+rVV10": 105.4, "r²SCAN": 113.1, "PBEsol": 105.3, "LDA": 106.6, "HSE06": 122.5}, {"member": "HfO2", "r²SCAN+rVV10": 118.5, "r²SCAN": 126.4, "PBEsol": 117.3, "LDA": 117.8, "HSE06": 131.2}, {"member": "ZrO2", "r²SCAN+rVV10": 92.9, "r²SCAN": 100.3, "PBEsol": 94.5, "LDA": 96.7, "HSE06": 113.9}], "agreement": {"margin": 2.0, "all methods": {"on_each_member's_sign": {"agree": 3, "disagree": 0}, "on_each_pair's_order": {"agree": 3, "disagree": 0}}, "r²SCAN against r²SCAN+rVV10": {"on_each_member's_sign": {"agree": 3, "disagree": 0}, "on_each_pair's_order": {"agree": 3, "disagree": 0}, "mean_difference": 7.67, "mean_absolute_difference_as_percent_of_the_mean_size": 7.3, "mean_absolute_difference_in_changes_between_members_as_percent_of_their_mean_size": 2.0}, "PBEsol against r²SCAN+rVV10": {"on_each_member's_sign": {"agree": 3, "disagree": 0}, "on_each_pair's_order": {"agree": 3, "disagree": 0}, "mean_difference": 0.1, "mean_absolute_difference_as_percent_of_the_mean_size": 0.9, "mean_absolute_difference_in_changes_between_members_as_percent_of_their_mean_size": 10.9}, "LDA against r²SCAN+rVV10": {"on_each_member's_sign": {"agree": 3, "disagree": 0}, "on_each_pair's_order": {"agree": 3, "disagree": 0}, "mean_difference": 1.43, "mean_absolute_difference_as_percent_of_the_mean_size": 1.8, "mean_absolute_difference_in_changes_between_members_as_percent_of_their_mean_size": 17.6}, "HSE06 against r²SCAN+rVV10": {"on_each_member's_sign": {"agree": 3, "disagree": 0}, "on_each_pair's_order": {"agree": 3, "disagree": 0}, "mean_difference": 16.9, "mean_absolute_difference_as_percent_of_the_mean_size": 16.0, "mean_absolute_difference_in_changes_between_members_as_percent_of_their_mean_size": 32.4}}}, {"quantity": "the barrier on the lowest free path found, in meV per formula unit", "methods_and_checks": ["DFT, from structures that the learned potential PET-MAD proposed. Each semilocal functional has its own relaxations, and any other method is a single point on those of r²SCAN+rVV10. A film is a bulk cell, strained from its own composition's stress-free polar phase. A barrier is its top over the starting state, so it leaves out the larger climb from any lower structure on the way. On a free path the rows of atoms needn't reverse in step, so its barrier depends on the cell's size. The main method is r²SCAN+rVV10. The other methods have only the saddle that is highest in the main one. Barriers have no measured values. The nearest checks against measurements follow, for r²SCAN+rVV10. The steepest slope of a uniform reversal's energy against its polarisation, on the route where it's least, against the coercive fields along c of (111) HfO2 films with Ce, Y or Zr: 7.7 times as large on 5 values (mark 50%). This missed our marks. Films switch by nuclei and moving walls."], "members": [{"member": "Hf0.5Zr0.5O2", "note": "Not every route had a reversed state to search towards. Its own record lists a doubt. In PET-MAD the free path passes through a structure 37 meV per formula unit below both polar states. The barrier that is given counts from the start, and the climb out of that structure is larger.", "r²SCAN+rVV10": 23.5, "r²SCAN": 24.2, "PBEsol": 23.4, "LDA": 25.4, "HSE06": 27.0}, {"member": "HfO2", "note": "Its own record lists a doubt. In PET-MAD the free path passes through a structure 38 meV per formula unit below both polar states. The barrier that is given counts from the start, and the climb out of that structure is larger.", "r²SCAN+rVV10": 31.6, "r²SCAN": 30.6, "PBEsol": 28.2, "LDA": 32.5, "HSE06": 31.6}, {"member": "ZrO2", "note": "Not every route had a reversed state to search towards. Its own record lists a doubt. In PET-MAD the free path passes through a structure 35 meV per formula unit below both polar states. The barrier that is given counts from the start, and the climb out of that structure is larger.", "r²SCAN+rVV10": 21.2, "r²SCAN": 22.2, "PBEsol": 21.5, "LDA": 23.6, "HSE06": 25.7}], "agreement": {"margin": 2.0, "all methods": {"on_each_member's_sign": {"agree": 3, "disagree": 0}, "on_each_pair's_order": {"agree": 2, "disagree": 0, "too_close_to_tell": 1}}, "r²SCAN against r²SCAN+rVV10": {"on_each_member's_sign": {"agree": 3, "disagree": 0}, "on_each_pair's_order": {"agree": 2, "disagree": 0, "too_close_to_tell": 1}, "mean_difference": 0.233, "mean_absolute_difference_as_percent_of_the_mean_size": 3.5, "mean_absolute_difference_in_changes_between_members_as_percent_of_their_mean_size": 19.2}, "PBEsol against r²SCAN+rVV10": {"on_each_member's_sign": {"agree": 3, "disagree": 0}, "on_each_pair's_order": {"agree": 2, "disagree": 0, "too_close_to_tell": 1}, "mean_difference": -1.07, "mean_absolute_difference_as_percent_of_the_mean_size": 5.0, "mean_absolute_difference_in_changes_between_members_as_percent_of_their_mean_size": 35.6}, "LDA against r²SCAN+rVV10": {"on_each_member's_sign": {"agree": 3, "disagree": 0}, "on_each_pair's_order": {"agree": 2, "disagree": 0, "too_close_to_tell": 1}, "mean_difference": 1.73, "mean_absolute_difference_as_percent_of_the_mean_size": 6.8, "mean_absolute_difference_in_changes_between_members_as_percent_of_their_mean_size": 14.4}, "HSE06 against r²SCAN+rVV10": {"on_each_member's_sign": {"agree": 3, "disagree": 0}, "on_each_pair's_order": {"agree": 2, "disagree": 0, "too_close_to_tell": 1}, "mean_difference": 2.67, "mean_absolute_difference_as_percent_of_the_mean_size": 10.5, "mean_absolute_difference_in_changes_between_members_as_percent_of_their_mean_size": 43.3}}}, {"quantity": "the polarisation that reverses across the cation planes, in μC/cm²", "methods_and_checks": ["DFT, from structures that the learned potential PET-MAD proposed. Each semilocal functional has its own relaxations, and any other method is a single point on those of r²SCAN+rVV10. A film is a bulk cell, strained from its own composition's stress-free polar phase. The nearest checks against measurements follow, for r²SCAN+rVV10. The polarisation by the tetragonal route, against spontaneous ones inferred from Y-doped HfO2 films: 12% off on 3 values (mark 20%). This met our marks. That polarisation, against √3 times the remanent one of (111) HfO2 films with Ce, Y or Zr: 2.1 times as large on 5 values (mark 20%); the changes are 46% off; 2 of 2 go the right way. This missed our marks. A remanent value counts only the part of a film that is polar and switches."], "members": [{"member": "Hf0.5Zr0.5O2", "r²SCAN+rVV10": 61.2, "r²SCAN": 62.3, "PBEsol": 61.8, "LDA": 62.8}, {"member": "HfO2", "r²SCAN+rVV10": 62.5, "r²SCAN": 63.5, "PBEsol": 62.8, "LDA": 63.3}, {"member": "ZrO2", "r²SCAN+rVV10": 59.7, "r²SCAN": 60.7, "PBEsol": 60.6, "LDA": 61.9}], "agreement": {"margin": 0.3, "all methods": {"on_each_member's_sign": {"agree": 3, "disagree": 0}, "on_each_pair's_order": {"agree": 3, "disagree": 0}}, "r²SCAN against r²SCAN+rVV10": {"on_each_member's_sign": {"agree": 3, "disagree": 0}, "on_each_pair's_order": {"agree": 3, "disagree": 0}, "mean_difference": 1.03, "mean_absolute_difference_as_percent_of_the_mean_size": 1.7, "mean_absolute_difference_in_changes_between_members_as_percent_of_their_mean_size": 3.6}, "PBEsol against r²SCAN+rVV10": {"on_each_member's_sign": {"agree": 3, "disagree": 0}, "on_each_pair's_order": {"agree": 3, "disagree": 0}, "mean_difference": 0.6, "mean_absolute_difference_as_percent_of_the_mean_size": 1.0, "mean_absolute_difference_in_changes_between_members_as_percent_of_their_mean_size": 21.4}, "LDA against r²SCAN+rVV10": {"on_each_member's_sign": {"agree": 3, "disagree": 0}, "on_each_pair's_order": {"agree": 3, "disagree": 0}, "mean_difference": 1.53, "mean_absolute_difference_as_percent_of_the_mean_size": 2.5, "mean_absolute_difference_in_changes_between_members_as_percent_of_their_mean_size": 50.0}}}]}